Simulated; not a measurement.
{"formula": "Pt3Ga4", "space_group": "C2/m", "property": "Bader charges", "method": {"name": "r²SCAN, with Bader's analysis of the density", "program": "our DFT code", "known_error": "In our tests on over 100 crystals, our DFT code's and VASP's mean charges of an element differed by 0.01 e in the median, and by about 0.3 e at most, in perchlorates, where our DFT code's match a calculation with all the electrons."}, "notes": ["Sites are numbered by element in the order of the structure's list, and are given only where an element's atoms differ by 0.05 e or more.", "A Bader charge is not an oxidation state: in a salt it's usually smaller, and in an alloy it also counts how the atoms share the space.", "Our own script averages the atoms' charges, and gives any maximum of the density on a bond between two like atoms of a non-metal or metalloid to those atoms.", "Electrons between the atoms, as in an electride, count as an atom's unless the density has a maximum there.", "The values leave out spin–orbit coupling."], "structure": {"cell": {"a": 12.243, "b": 3.644, "c": 6.153, "beta": 113.46}, "sites": [["Pt", "2a", 0, 0, 0], ["Pt", "4i", 0.2499, 0, 0.3041], ["Ga", "4i", 0.1559, 0, 0.8337], ["Ga", "4i", 0.4118, 0, 0.6994]], "relaxed_in": "r²SCAN", "starting_structure": "a calculated one from the Alexandria database"}, "values": {"mean_charges_e": {"Pt": -0.97, "Ga": 0.73}, "charges_of_unlike_sites_e": {"Pt1": -1.06, "Pt2": -0.92}, "mean_basin_volumes_Å3": {"Pt": 22.0, "Ga": 14.9}}, "ground_state": {"method": "r²SCAN", "program": "our DFT code", "energy_above_hull_meV_per_atom": 97, "magnetic_order": "none"}, "run_times": {"this_property": ["Our DFT code, r²SCAN single point with Bader charges (7 atoms, 768 k-points): 7 s on 16 vCPUs (AMD EPYC)."]}}